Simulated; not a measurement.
{"property": "XPS core-level shifts at a defect", "host": "germanium", "formula": "Ge", "space_group": "Fd-3m", "defect": "B on a site of Ge next to Sn on a site of Ge", "symbol": "B_Ge–Sn_Ge(-1)", "charge": -1, "series": ["Core-level shifts of B in germanium", "Core-level shifts of Sn in germanium", "Core-level shifts of the host's atoms around a guest on a site of Ge next to Sn on a site of Ge in germanium"], "method": "Every value is calculated by DFT, and not measured, in the plane-wave PAW program VASP 6.6.1. The cell has 216 sites, on the measured lattice (at 298 K, doi:10.1107/S0021889875010965), with one mean-value k-point, a cutoff of 410 eV, a finer grid for the density than usual and the PAW files B_GW, Ge_GW and Sn_d. The Ge that gets a hole has Ge_d_GW instead, whose d shell is in the valence, both with the hole and without, but not in the relaxation or the table of atoms. The start is the lowest state of this charge in an earlier search of many sites, shapes and spins, in r²SCAN and HSE06. Its relaxation is in the meta-GGA r²SCAN, as a closed shell. That state's bonds, charges and core levels are used to choose at most three atoms, within 5.5 Å of the defect. On that structure, r²SCAN, the screened hybrid HSE06 and the GGA PBEsol give each one's binding energy as the difference of two total energies (ΔSCF), without and with a whole core hole. Its electron leaves the cell, the valence electrons relax, and the atoms and the other core electrons are held. The hole has no spin, and there is no spin–orbit coupling. Such an energy holds a constant of the PAW file, so only its shift is given, from a reference in the same supercell. Our own code aligns each cell with the perfect one by its far atoms' core levels, and takes out the potential of a charged defect's images, as Kumagai and Oba's point charges (Phys. Rev. B 89, 195205) in the crystal's calculated static permittivity. Bader charges are from critic2, with the smooth valence density summed in the whole density's basins, so they can differ from all-electron ones. The warm-ups start from neutral atoms' density, which in a charged cell draws a harmless warning from VASP's mixer (BRMIX).", "definitions": "A positive shift is to a higher binding energy. It's that between two peaks of one sample, with one Fermi level, in the limit of few defects. A defect that moves the Fermi level also moves all the peaks together, which isn't counted. A charged defect's own potential is counted, with no screening by free carriers or by a nearby defect of the other sign. The initial-state part is from the Kohn–Sham core level in the ground state, and the screening part is the rest, which is negative where the electrons screen the hole better than at the reference. The final state is the one that an SCF with a closed shell reached, and there are no satellites, widths or intensities. Few atoms lie beside a dilute defect, so a shift doesn't show that its peak could be seen. A small v is a vacancy.", "lab_check": "This method missed its lab check, whose mark was a mean miss of 25%. On 36 shifts of a host's atom with one or two known bonds changed, r²SCAN's mean miss was 0.63 eV, or 56% of the measured shifts' mean size (59% in HSE06 and 52% in PBEsol). Of the 34 that were measured at 0.3 eV or more, it gave 33 the right sign and 1 almost no shift, but it gave the smaller shift of Si–H in silicon the wrong sign. All are lines of O, C, Si, Ge or As, so no metal's line was checked, and none was measured at a lone defect in a bulk crystal. They are of the same bond at a surface, at an interface or in a film, where its strain, screening and charge differ. Our shift was too large in 13 of the 14 where our defect was charged (mostly O–H), and too small in 15 of the 22 where it was neutral. On 6 shifts between two forms of a guest, mostly in heavily doped or implanted samples, r²SCAN's mean miss was 2.55 eV (89%), with every sign right. Most of that miss is from two shifts in SiO₂ between forms of opposite charge, which it made about 2.5 times too large.", "known_error": "In our tests in r²SCAN, a cell about twice as large moved 35 shifts at 16 charged defects by a mean 0.02 eV (1.5% of their mean size) and at most 0.08, and 12 shifts at 6 neutral ones by a mean 0.04 eV (6%) and at most 0.15, at a deep defect in silicon. A cutoff of 600 eV with harder PAW files for the light elements moved 20 shifts by a mean 0.01 eV (0.7%). Like atoms' core levels in the perfect cells differ by up to 0.04 eV, and mostly by under 0.01, so a shift of under 0.1 eV means little. Searching 61 defects again, with three times the random moves, found a lower state at 7 of their 183 stable charges (4%).", "notes": ["With one k-point, atoms that should be alike beside a deep defect in silicon can differ in their places and shifts, and the most shifted of them is the one given. This host's narrow gap probably gives it the same error.", "In our test on one pair of gas molecules, the frozen core of this PAW file for B made the B 1s shift 7% larger than all-electron ΔSCF's in PySCF."], "lines": [{"line": "B 1s", "atom": "B1", "which": "the defect's own B", "neighbours_in_r²SCAN": "3 Ge at 2.12 Å and 1 Sn at 2.30 Å", "Bader_charge_in_r²SCAN_e": -0.39, "against": "the line of B_Ge(-1) in the same crystal", "shift_eV": {"r²SCAN": -0.18, "HSE06": -0.18, "PBEsol": -0.15}, "agreement_between_methods": "The three methods agree on the sign. They span 0.03 eV, or 18% of their mean size.", "parts_in_r²SCAN_eV": {"initial_state": -0.15, "screening": -0.03}, "alignment_and_images_included_in_r²SCAN_eV": 0.04, "reference_sites_in_r²SCAN": [{"neighbours": "4 Ge at 2.14 to 2.15 Å", "Bader_charge_e": -0.29}]}, {"line": "Sn 3d", "atom": "Sn2", "which": "the defect's own Sn", "neighbours_in_r²SCAN": "1 B at 2.30 Å and 3 Ge at 2.61 Å", "Bader_charge_in_r²SCAN_e": 0.43, "against": "the line of Sn_Ge(0) in the same crystal", "shift_eV": {"r²SCAN": -0.28, "HSE06": -0.29, "PBEsol": -0.26}, "agreement_between_methods": "The three methods agree on the sign. They span 0.03 eV, or 11% of their mean size.", "parts_in_r²SCAN_eV": {"initial_state": -0.31, "screening": 0.03}, "alignment_and_images_included_in_r²SCAN_eV": -0.17, "reference_sites_in_r²SCAN": [{"neighbours": "4 Ge at 2.58 Å", "Bader_charge_e": 0.32}]}, {"line": "Ge 2p", "atom": "Ge6", "which": "the Ge whose bonds the defect changes most, or one of several such, which is on or near a site of its own, 2.6 Å from the nearest part of the defect", "neighbours_in_r²SCAN": "3 Ge at 2.44 to 2.45 Å and 1 Sn at 2.61 Å", "Bader_charge_in_r²SCAN_e": -0.11, "against": "the line of Ge in the perfect crystal", "shift_eV": {"r²SCAN": -0.35, "HSE06": -0.35, "PBEsol": -0.32}, "agreement_between_methods": "The three methods agree on the sign. They span 0.03 eV, or 9% of their mean size.", "parts_in_r²SCAN_eV": {"initial_state": -0.32, "screening": -0.03}, "alignment_and_images_included_in_r²SCAN_eV": -0.13, "reference_sites_in_r²SCAN": [{"neighbours": "4 Ge at 2.45 Å", "Bader_charge_e": 0.0}]}], "structure_in_r²SCAN": {"shape": "One B lies on a 4-fold site of Ge, with 3 Ge at 2.12 Å and 1 Sn at 2.30 Å. One Sn lies 0.31 Å from a 4-fold site of Ge, with 1 B at 2.30 Å and 3 Ge at 2.61 Å. Those two atoms are 2.30 Å apart.", "largest_force_eV_per_Å": 0.02, "triplet_above_the_closed_shell_at_this_structure_and_k_point_eV": 0.68, "nearest_and_most_shifted_atoms": {"columns": "atom, x, y and z (Å from the defect's middle), Bader charge (e), and initial-state shift (eV; B 1s, Ge 2p and Sn 3d) from its own site in the perfect crystal, or for one of the defect's own atoms from its reference. The initial-state shifts of Ge are rough here, with the d shell frozen, which has moved them by up to 0.6 eV, or more than their size", "rows": ["B1 0.664 0.663 -0.663 -0.39 -0.15", "Sn2 -0.663 -0.663 0.663 +0.43 -0.31", "Ge3 1.843 1.843 0.651 +0.12 -0.28", "Ge4 -0.651 1.843 -1.842 +0.12 -0.28", "Ge5 1.843 -0.651 -1.842 +0.12 -0.28", "Ge6 -2.271 -2.272 -0.622 -0.11 -0.36", "Ge7 -2.271 0.622 2.271 -0.11 -0.36", "Ge8 0.622 -2.271 2.271 -0.11 -0.36", "Ge9 3.364 0.561 -3.364 -0.01 -0.25", "Ge10 0.561 3.364 -3.364 -0.01 -0.25", "Ge11 3.365 3.365 -0.560 -0.01 -0.25", "Ge12 3.338 0.587 2.188 -0.01 -0.19", "Ge13 -2.187 3.339 -0.586 -0.01 -0.19", "Ge14 0.587 3.339 2.188 -0.01 -0.19", "Ge15 -2.187 0.587 -3.338 -0.01 -0.19", "Ge16 3.338 -2.188 -0.586 -0.01 -0.19"]}, "references": {"B_Ge(-1)": "One B lies on a 4-fold site of Ge, with 4 Ge at 2.14 to 2.15 Å.", "Sn_Ge(0)": "One Sn lies on a 4-fold site of Ge, with 4 Ge at 2.58 Å."}, "primitive_cell_Å": ["0.0000 2.8289 -2.8289", "-2.8285 -2.8288 0.0000", "0.0000 2.8289 2.8289"], "supercell_matrix": [[3, 6, 3], [3, 0, 3], [3, 0, -3]], "nearest_image_Å": 17}, "run_times": ["r²SCAN relaxation in VASP, with core levels and a triplet's single point, 3 runs (216 atoms): 894 to 1,513 s each on 16 vCPUs (AMD EPYC).", "r²SCAN relaxation of the perfect cell in VASP, with core levels (216 atoms): 403 s on 16 vCPUs (AMD EPYC).", "r²SCAN single point in VASP, and its Bader charges in critic2, 4 runs (216 atoms): 685 to 1,095 s each on 16 vCPUs (AMD EPYC).", "r²SCAN single points without a core hole and with each, in VASP, from a semilocal warm-up, 5 runs (216 atoms): 731 to 1,198 s each on 16 vCPUs (AMD EPYC).", "HSE06 single point without a core hole, in VASP, from a semilocal warm-up, 6 runs (216 atoms): 1,335 to 2,525 s each on 16 vCPUs (AMD EPYC, Intel Xeon).", "HSE06 single point with a core hole, in VASP, from a semilocal warm-up, 6 runs (216 atoms): 1,981 to 2,784 s each on 16 vCPUs (AMD EPYC, Intel Xeon).", "PBEsol single points without a core hole and with each, in VASP, from a semilocal warm-up, 5 runs (216 atoms): 379 to 647 s each on 16 vCPUs (AMD EPYC).", "PBEsol single point without a core hole, in VASP, from a semilocal warm-up (216 atoms): 180 s on 16 vCPUs (AMD EPYC)."]}